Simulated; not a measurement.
{"formula": "Ca2MnO3Cl", "space_group": "P4/nmm", "property": "band gap", "method": {"name": "HSE06, without phonons or spin–orbit coupling", "program": "dft", "known_error": "In our tests on 44 magnetic insulators of 3d metals, HSE06 missed the measured gap, mostly an edge of absorption, by 0.7 eV on average, and was usually too wide."}, "notes": ["Whether the gap is direct is judged in the zone of the magnetic cell, which is twice as large as the crystal's primitive cell and folds its bands.", "Excitations within a partly filled d shell can absorb light far below this gap.", "The remaining notes are on the crystal's structure and ground state.", "r²SCAN+U+rVV10 can choose the wrong magnetic order, or give one to a crystal that really has none."], "caution": "The crystal's structure or ground state is in some doubt; see the notes after the results.", "values": {"band_gap_eV": 2.89, "gap_type": "indirect", "least_direct_gap_eV": 2.99, "sizes_of_the_largest_moments_within_atomic_spheres_μB": {"Mn": 3.15, "O": 0.13}}, "structure": {"origin_choice": 2, "cell": {"a": 3.734, "c": 14.142}, "sites": [["Ca", "2c", 0.25, 0.25, 0.0869], ["Ca", "2c", 0.25, 0.25, 0.3376], ["Mn", "2c", 0.25, 0.25, 0.7883], ["O", "2c", 0.25, 0.25, 0.9306], ["O", "4f", 0.75, 0.25, 0.2317], ["Cl", "2c", 0.25, 0.25, 0.5781]], "relaxed_in": "r²SCAN+U+rVV10 (U = 1.7 eV on Mn)", "starting_structure": "a guess, made by putting other elements into a structure that a learned potential had relaxed, and scaling its cell"}, "ground_state": {"method": "r²SCAN+U+rVV10", "program": "dft", "energy_above_hull_meV_per_atom": 33, "band_gap_eV": 1.41, "magnetic_order": "antiferromagnetic"}, "notes_on_the_results": {"notes": ["The remaining notes are on the crystal's structure and ground state.", "In rougher runs, whose k-points may differ, another magnetic order lies only 1.1 meV per Mn below the one that is given, and has a gap in r²SCAN+U+rVV10 that is about 0.6 eV narrower."]}, "run_times": {"this_property": ["HSE06 single point with band energies (28 atoms, 16 k-points, bands at 5 k-points, spin-polarised): 64 s on 16 vCPUs (Intel Xeon)."]}}